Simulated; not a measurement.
{"formula": "Sr3Ca2Ag4", "space_group": "C2/m", "property": "relaxed structure and formation energy", "method": {"name": "r²SCAN", "program": "dft", "known_error": "On alloys and other crystals with few anions or none in our tests, it missed measured formation enthalpies by 0.05 eV per atom and volumes by 1.5% on average. Its competing phases and elements may have used any of our builds. Put on one zero, their energies agreed within 0.13 meV per atom in nine of ten, but about one magnetic run in fifty ended in another state."}, "notes": ["A learned potential took the relaxation's first steps, and DFT finished it. No distortion of lower symmetry was looked for, except any that an order of spins or orbitals brings, so the crystal may be unstable against one.", "The hull is built from a list of measured and predicted phases of these elements, in the same method. Most of those were relaxed by a learned potential and then loosely by DFT, which in a few left the potential's cell as it was.", "In our tests the cohesive energies of 22 transition metals missed by 0.4 eV per atom on average, and a compound carries its elements' errors in proportion.", "The states at the Fermi level are averaged over about 0.1 eV.", "A label such as Sr1 counts that element's sites, in the structure's order.", "The formation energy is relative to fcc Sr (ferromagnetic in r²SCAN, unlike the real metal; the moments lower that metal by about 8 meV per Sr atom), fcc Ca and fcc Ag.", "Our list of phases has no other structure of this formula, so none was compared."], "values": {"formation_energy_eV_per_atom": -0.206, "energy_above_hull_meV_per_atom": 69, "cohesive_energy_eV_per_atom": 2.54, "band_gap_eV": 0.0, "states_at_fermi_level_per_eV_per_atom": 0.66, "unenhanced_sommerfeld_coefficient_mJ_per_K2_per_mol_of_atoms": 1.55, "density_g_per_cm3": 4.42, "volume_Å3_per_atom": 32.3, "magnetic_order": "none", "dimensions_of_bonding": 3, "is_polar": false, "nearest_neighbours_Å": {"Ag–Ag": 2.82, "Ca–Ag": 3.02, "Sr–Ag": 3.39}, "neighbours": {"Sr1": "6 Ag (4 at 3.42 and 2 at 3.59 Å) and 4 Ca at 4.01 Å", "Sr2": "6 Ag at 3.39 to 3.60 Å, 4 Ca (1 at 3.82, 2 at 3.87 and 1 at 4.21 Å) and 3 Sr (1 at 4.06 and 2 at 4.28 Å)", "Ca": "5 Ag (1 at 3.02, 2 at 3.04 and 2 at 3.12 Å) and 5 Sr (1 at 3.82, 2 at 3.87 and 2 at 4.01 Å)", "Ag1": "1 Ag at 2.82 Å, 2 Ca at 3.12 Å and 5 Sr (2 at 3.39, 2 at 3.40 and 1 at 3.43 Å)", "Ag2": "2 Ag at 2.97 Å, 3 Ca (1 at 3.02 and 2 at 3.04 Å) and 4 Sr (2 at 3.42, 1 at 3.59 and 1 at 3.60 Å)"}, "lowest_mixture_of_other_formulas": [{"formula": "Sr2Ca3Ag4", "space_group": "P2_1/c", "share_of_atoms": 0.667, "formation_energy_eV_per_atom": -0.283, "structure_is_from": "Alexandria"}, {"formula": "Sr3Ag2", "space_group": "R-3", "share_of_atoms": 0.185, "formation_energy_eV_per_atom": -0.236, "structure_is_from": "the Materials Project"}, {"formula": "SrAg", "space_group": "Pnma", "share_of_atoms": 0.148, "formation_energy_eV_per_atom": -0.289, "structure_is_from": "the Materials Project"}], "energy_above_that_mixture_meV_per_atom": 69}, "structure": {"cell": {"a": 11.823, "b": 4.651, "c": 10.635, "beta": 96.18}, "sites": [["Sr", "2a", 0, 0, 0], ["Sr", "4i", 0.3731, 0, 0.6146], ["Ca", "4i", 0.3244, 0, 0.2166], ["Ag", "4i", 0.0821, 0, 0.6065], ["Ag", "4i", 0.2907, 0, 0.9308]], "relaxed_in": "r²SCAN", "before_relaxation": {"source": "a calculated one from the Alexandria database", "space_group": "C2/m", "cell": {"a": 11.89, "b": 4.662, "c": 10.655, "beta": 95.11}, "sites": [["Sr", "2a", 0, 0, 0], ["Sr", "4i", 0.3727, 0, 0.614], ["Ca", "4i", 0.326, 0, 0.2169], ["Ag", "4i", 0.0821, 0, 0.6081], ["Ag", "4i", 0.2928, 0, 0.9284]]}}, "notes_on_the_results": {"notes": ["No lower state came from starting with parallel spins."]}, "run_times": {"relaxation_and_ground_state": ["The learned potential PET-MAD, first guess at the structure, which DFT may not use (9 atoms): 10 s on 4 vCPUs (AMD EPYC).", "r²SCAN single point, 2 runs (9 atoms): 15 s (120 k-points, light settings) and 39 s (40 k-points, spin-polarised) on 4 vCPUs (Intel Xeon).", "r²SCAN single point, 3 runs (9 atoms): from 11 s to 14 s (both of those: 120 k-points, spin-polarised, light settings) on 16 vCPUs (AMD EPYC), summing to 38 s.", "r²SCAN relaxation (9 atoms, 144 k-points, 5 steps): 16 s on 16 vCPUs (AMD EPYC).", "r²SCAN single point with band energies (9 atoms, 180 k-points, bands at 236 k-points): 15 s on 16 vCPUs (AMD EPYC).", "Together these used 23 vCPU-minutes."]}}